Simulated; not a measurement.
{"formula": "Mg6RhGa12", "space_group": "R-3", "property": "plasma frequency and Fermi velocity", "method": {"name": "r²SCAN", "program": "The DFT code and BoltzTraP2 26.3.1", "known_error": "In our tests on 28 metals, its plasma frequencies missed the measured ones by 13% in the median and were mostly too high, most of all in the magnets Fe and FeSn, at 1.7 and 2.6 times the measured."}, "notes": ["BoltzTraP2 interpolated the bands from 7346 irreducible k-points. The sums over the Fermi surface are at 300 K, without spin–orbit coupling. The plasma frequency is Drude's, unscreened. All electrons are taken to have one mean free path λ, which isn't calculated. Correlations that make electrons heavier are left out."], "structure": {"cell": {"a": 10.593, "c": 10.539}, "sites": [["Mg", "18f", 0.022, 0.4247, 0.7182], ["Rh", "3a", 0, 0, 0], ["Ga", "18f", 0.0587, 0.1854, 0.8161], ["Ga", "18f", 0.0551, 0.8646, 0.4007]], "relaxed_in": "r²SCAN", "starting_structure": "a calculated one from the Alexandria database"}, "values": {"plasma_frequency_eV": 4.31, "rms_fermi_velocity_1e5_m_per_s": 6.36, "resistivity_times_mean_free_path_1e-16_ohm_m2": 18.3, "lowest_plasma_frequency_eV": 4.24, "highest_plasma_frequency_eV": 4.46, "resistivity_times_mean_free_path_along_best_axis_1e-16_ohm_m2": 17.1, "resistivity_times_mean_free_path_along_worst_axis_1e-16_ohm_m2": 19.0}, "ground_state": {"method": "r²SCAN", "program": "dft", "energy_above_hull_meV_per_atom": 113, "magnetic_order": "none"}, "notes_on_the_results": {"notes": ["The plasma frequency is 4.24 eV in the ab plane and 4.46 along c, with a root mean square of 4.31. On their own k-mesh, these sums have 0.32 states per eV and atom at the Fermi level.", "The resistivity times λ is 19.0 × 10⁻¹⁶ Ω m² in the ab plane and 17.1 along c, with a harmonic mean of 18.3."]}, "run_times": {"this_property": ["r²SCAN single point with band energies, 16 runs (19 atoms, 162 k-points): from 18 s (bands at 46 k-points) to 3.9 min (bands at 1,223 k-points) on 16 vCPUs (Intel Xeon), summing to 33 min.", "BoltzTraP2, band interpolation and Boltzmann transport, 5 runs (19 atoms, 7 bands): from 3 s (46 irreducible k-points) to 32 s (2,446 irreducible k-points) on 4 vCPUs (Intel Xeon), summing to 56 s.", "BoltzTraP2, band interpolation and Boltzmann transport (19 atoms, 7 bands, 7,346 irreducible k-points): 3.8 min on 32 vCPUs (AMD EPYC).", "Together these used 11 vCPU-hours."]}}